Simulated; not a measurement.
{"title": "Diffusion of Cr through β-Ta, as an interstitial", "series": ["Cr in elemental metals, between the sites", "Guests in β-Ta, between the sites"], "method": "Plane-wave PAW DFT in our DFT code, in a neutral periodic cell of the ideal crystal, of fixed size, at 0 K, with no zero-point energy or spin–orbit coupling. The learned potential PET-OMat-S 1.0 proposed starting structures, and gives none of the values. r²SCAN relaxed them with quicker settings: a 2×2×2 k-mesh, a smearing of 0.2 eV, coarser grids, larger cores for a host's late metals, and plane waves that fade out around 390 eV. r²SCAN's energies are single points at those structures, on a 5×5×5 mesh (interpolated from a coarser one) with that cutoff at 510 eV and a search for lower electronic and magnetic states, and are extrapolated from a smearing of 0.1 eV to none. PBEsol, RPBE and optB86b-vdW gave single points on the coarse mesh, with spin only where r²SCAN has moments and with those structures stretched to each one's own lattice, and take r²SCAN's correction for the mesh. Tantalum has 13 valence electrons.", "search": "The potential found 14 forms and tried 69 paths between them. r²SCAN then made 23 relaxations, screened the saddles that could matter by single points, and made 17 climbing-image elastic bands, from bent starts. No saddle's vibrations were calculated. The search lets the guest push out a host atom that stays near, but adds no other defect to the ideal crystal. This is diffusion through the perfect lattice, while in a real film grain boundaries are often much faster.", "definitions": "The migration barrier is the highest saddle of the lowest path found on which the guest can travel without end, over the defect's lowest form. The highest saddle over the guest's own element is the solution energy plus the barrier. The guest comes from body-centred cubic Cr, begun antiferromagnetic, whose atoms' moments, in μB, are 2.5 in r²SCAN, 0.0 in PBEsol, 1.4 in RPBE and 0.8 in optB86b-vdW. A relaxation volume is by how much the defect would swell the crystal at a fixed shape (which the bulk modulus also assumes), and directions are on the conventional cell's three axes.", "known_errors": "Against measurements, the main method's activation energies, by the lower of both routes, were 24% off on average (0.28 eV, and at worst 56% too low, for Ni in Zr) for 5 fast diffusers in Ti and Zr. Differences between guests in one host were off by 0.26 eV, which is 26% of their mean size, and 6 of the 6 over 0.3 eV had the right sign. That misses our mark for the values. The barrier wasn't checked apart from the other terms. In tests, a final mesh 1.6 times as dense moved 9 barriers by 0.01 eV on average (0.4% of their size, and 0.03 eV at most), and 21 vacancies' formation energies by 0.03 eV on average (1.4% of their size, and 0.13 eV at most). Cells of twice the size moved 14 barriers by 0.09 eV on average (3.0% of their size, and 0.39 eV at most), and 12 vacancies' formation energies by 0.07 eV on average (2.3% of their size, and 0.29 eV at most). VASP in our DFT code's place moved 7 barriers by 0.01 eV on average (0.3% of their size, and 0.02 eV at most), and 4 vacancies' formation energies by 0.01 eV on average (0.3% of their size, and 0.02 eV at most). The search can miss a lower path or form. Of 53 routes that a test searched again, twice as hard and with other potentials, 4 ended with a saddle or a resting form over 0.1 eV lower, and 2 with one that much higher, by up to 23% of the barrier. ", "host": {"name": "β-Ta", "structure": "σ type (the β phase)", "space_group": "P4_2/mnm (136)", "r²SCAN lattice constants, Å": [10.209, 10.209, 5.304], "r²SCAN bulk modulus, GPa": 203, "supercell": "120 sites, at least 14.44 Å from their images"}, "values": {"migration barrier, eV": {"r²SCAN": 1.26, "PBEsol": 1.25, "RPBE": 1.16, "optB86b-vdW": 1.24}, "solution energy, eV": {"r²SCAN": 2.75, "PBEsol": 2.41, "RPBE": 2.46, "optB86b-vdW": 2.34}, "highest saddle over the guest's own element, eV": {"r²SCAN": 4.01, "PBEsol": 3.66, "RPBE": 3.61, "optB86b-vdW": 3.58}, "highest saddle over the guest on a host's site, eV": {"r²SCAN": 3.65, "PBEsol": 3.57, "RPBE": 3.52, "optB86b-vdW": 3.49}, "directions": "That barrier is for travel along [0 0 1] or any equivalent.", "migration barrier in all three dimensions, eV": {"r²SCAN": 1.43, "PBEsol": 1.4, "RPBE": 1.29, "optB86b-vdW": 1.37}, "agreement": "r²SCAN, PBEsol, RPBE and optB86b-vdW put the migration barrier from 1.16 to 1.26 eV, a spread of 8% of r²SCAN's value."}, "rates": {"about": "Each is log₁₀ of a rate in s⁻¹, as ν exp(−E/kT) with that functional's energy. ν is 2.7 THz, the frequency in a sine-shaped well of the limiting hop's r²SCAN height, length and mass. That leaves out the entropy and the number of equivalent hops, which can add two or more decades, and an error of 0.1 eV is 0.75 decades at 400 °C.", "one interstitial's passages over the highest saddle": {"100 °C": {"r²SCAN": -4.6, "PBEsol": -4.5, "RPBE": -3.2, "optB86b-vdW": -4.3}, "400 °C": {"r²SCAN": 3.0, "PBEsol": 3.1, "RPBE": 3.8, "optB86b-vdW": 3.1}, "800 °C": {"r²SCAN": 6.5, "PBEsol": 6.6, "RPBE": 7.0, "optB86b-vdW": 6.6}}}, "the lowest form, in r²SCAN": {"form": "The guest lies off the sites, 1.66 Å from the nearest.", "guest's nearest atoms' distances, Å": {"Ta": [2.16, 2.37, 2.37, 2.47, 2.47]}, "guest's Bader charge, e": -0.8, "guest's Bader volume, Å³": 14.0, "guest's moment, μB": 0.0, "relaxation volume, Å³": 13.8, "atoms around the guest (x y z from it, Å)": "Ta 1.53 -1.53 -0.01; Ta -1.30 1.31 1.49; Ta -1.29 1.31 -1.50; Ta -1.52 -1.95 -0.01; Ta 1.94 1.53 -0.01; Ta -0.40 -1.53 2.59; Ta 1.54 0.41 2.59; Ta -0.40 -1.53 -2.60; Ta 1.54 0.41 -2.60"}, "the highest saddle, in r²SCAN": {"on a hop in which": "the guest moves 4.03 Å", "guest's nearest atoms' distances, Å": {"Ta": [2.11, 2.46, 2.47, 2.5, 2.52]}, "guest's Bader charge, e": -0.7, "guest's Bader volume, Å³": 13.9, "guest's moment, μB": 0.0, "relaxation volume, Å³": 16.4, "atoms around the guest (x y z from it, Å)": "Ta -0.93 1.90 0.05; Ta -1.10 -1.73 1.37; Ta 0.07 -2.02 -1.42; Ta 1.82 -1.02 1.38; Ta 2.11 0.20 -1.37; Ta -0.45 0.95 2.61; Ta -0.51 1.01 -2.60; Ta -2.66 -1.13 -1.33; Ta 2.38 1.80 1.30; Ta -3.04 0.42 1.27; Ta 1.34 2.91 -1.32"}, "path": {"about": "Energies here are r²SCAN's with the quicker settings, over form A, which is the lowest with the final ones. These hops can be repeated without end, and each round advances the guest by 5.3 Å along [0 0 1] on average.", "forms": {"A": {"energy, eV": 0.0, "form": "The guest lies off the sites, 1.66 Å from the nearest."}, "B": {"energy, eV": 0.08, "form": "The guest lies off the sites, 1.66 Å from the nearest."}, "C": {"energy, eV": 0.09, "form": "The guest lies off the sites, 1.83 Å from the nearest."}}, "hops": [{"from": "A", "to": "B", "in which": "the guest moves 4.03 Å", "top, eV": 1.3}, {"from": "B", "to": "C", "in which": "the guest moves 0.39 Å", "top, eV": 0.1}, {"from": "C", "to": "B", "in which": "the guest moves 0.39 Å", "top, eV": 0.1}, {"from": "B", "to": "A", "in which": "the guest moves 4.03 Å", "top, eV": 1.3}]}, "run_times": ["r²SCAN relaxation of the perfect supercell, in our DFT code (120 atoms): 214 s on 16 vCPUs (AMD EPYC).", "r²SCAN single points at the full cutoff, on the fine mesh with a search for lower electronic states, and on the coarse mesh, in our DFT code (120 atoms): 2,134 s on 16 vCPUs (AMD EPYC).", "single points in PBEsol, RPBE, optB86b-vdW, in our DFT code (120 atoms): 274 s on 8 vCPUs (AMD EPYC).", "relaxations of a reference crystal or molecule in each functional, in our DFT code, 6 runs (1 to 30 atoms): 5 to 160 s each on 8 vCPUs (AMD EPYC).", "a search for forms and paths with the learned potential PET-OMat-S 1.0, which only proposes structures (121 atoms): 658 s on 8 vCPUs (Intel Xeon).", "a stretch of the search for the lowest path, which is many r²SCAN relaxations and elastic bands, in our DFT code (121 atoms): 1,192 s on one H100.", "r²SCAN single points at the full cutoff, on the fine mesh with a search for lower electronic states, and on the coarse mesh, in our DFT code, 4 runs (121 atoms): 59 to 72 s each on one H100.", "single points in PBEsol, RPBE, optB86b-vdW, in our DFT code (121 atoms): 33 s on one H100."]}